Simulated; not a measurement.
{"formula": "Al2SiS", "space_group": "I-42d", "property": "Bader charges", "method": {"name": "r²SCAN, with Bader's analysis of the density", "program": "our DFT code", "known_error": "In our tests on over 100 crystals, our DFT code's and VASP's mean charges of an element differed by 0.01 e in the median, and by about 0.3 e at most, in perchlorates, where our DFT code's match a calculation with all the electrons."}, "notes": ["A Bader charge is not an oxidation state: in a salt it's usually smaller, and in an alloy it also counts how the atoms share the space.", "Our own script averages the atoms' charges, and gives any maximum of the density on a bond between two like atoms of a non-metal or metalloid to those atoms.", "The remaining notes are on the crystal's structure and ground state.", "The gap in r²SCAN is typically 20 to 30% too narrow, by our tests."], "values": {"mean_charges_e": {"Al": 2.02, "Si": -2.35, "S": -1.7}, "mean_basin_volumes_Å3": {"Al": 7.8, "Si": 39.0, "S": 32.0}}, "structure": {"cell": {"a": 5.545, "c": 11.265}, "sites": [["Al", "8d", 0.2469, 0.25, 0.125], ["Si", "4a", 0, 0, 0], ["S", "4b", 0, 0, 0.5]], "relaxed_in": "r²SCAN", "starting_structure": "a calculated one from the Alexandria database"}, "ground_state": {"method": "r²SCAN", "program": "our DFT code", "energy_above_hull_meV_per_atom": 77, "magnetic_order": "none"}, "run_times": {"this_property": ["Our DFT code, r²SCAN single point with Bader charges (8 atoms, 245 k-points): 12 s on 4 vCPUs (AMD EPYC)."]}}